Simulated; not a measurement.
{"formula": "ScV2O6", "space_group": "Cm", "property": "magnetic ordering temperature, exchange couplings and magnons", "method": {"name": "r²SCAN+U (U = 1 eV on V) fit to collinear orders' energies, with a classical Monte Carlo", "program": "The DFT code and UppASD 6.0.2", "known_error": "On oxides and fluorides with a U it was mostly too low, and came within a quarter of the measured ordering temperature for 7 of 9 in our first test but only 1 of 11 in a second, where it gave 0.1 to 2 times the measured one, and it was far too high for a ferromagnetic iodide."}, "notes": ["These values belong to the calculated collinear order, which may well not be the real one, and another order would have others.", "The couplings are from the energies of collinear orders, with the relaxed crystal held. 16 runs were made, in cells of up to 36 atoms. The k-meshes have 45 to 90 points.", "The Curie–Weiss temperature is much rougher than an ordering temperature, and can have the wrong sign where couplings compete.", "A coupling's neighbours are the number of such pairs that an atom of its first site has, on average.", "With the same couplings, quantum spins S would have mean-field and Curie–Weiss temperatures (S + 1)/S times as large as these classical ones.", "With a U the couplings and magnons may still be too strong. Classical spins order too low, which can hide that in the temperature.", "An element's sites are numbered as they come in the structure.", "The remaining notes are on the crystal's structure and ground state.", "r²SCAN+U can choose the wrong magnetic order, or give one to a crystal that really has none.", "A U can give moments to a compound with one d electron that really has none, as it does the metal SrVO₃, and VO₂, whose ions really pair."], "caution": "Some of these results are doubtful; see the notes after them.", "values": {"curie_temperature_K": 4.7, "mean_field_temperature_K": 14, "curie_weiss_temperature_K": 14, "model_keeps_the_order": true, "magnon_bandwidth_meV": 13, "mean_spins_with_what_they_induce_μB": {"V2": 1.0}, "chief_couplings": [{"pair": "V2–V2", "distance_Å": 3.49, "neighbours": 2, "J_meV": 1.52}, {"pair": "V2–V2", "distance_Å": 5.33, "neighbours": 4, "J_meV": 0.15}]}, "structure": {"cell": {"a": 10.081, "b": 3.49, "c": 6.942, "beta": 100.02}, "sites": [["Sc", "2a", 0, 0, 0], ["V", "2a", 0.2388, 0, 0.6653], ["V", "2a", 0.7427, 0, 0.3027], ["O", "2a", 0.0961, 0, 0.7479], ["O", "2a", 0.196, 0, 0.3746], ["O", "2a", 0.3691, 0, 0.8595], ["O", "2a", 0.6008, 0, 0.0916], ["O", "2a", 0.7717, 0, 0.5945], ["O", "2a", 0.8867, 0, 0.2185]], "relaxed_in": "r²SCAN+U (U = 1 eV on V)", "starting_structure": "a calculated one from the Alexandria database"}, "ground_state": {"method": "r²SCAN+U", "program": "dft", "energy_above_hull_meV_per_atom": 54, "magnetic_order": "ferromagnetic", "kind_of_order_is_decided_in_this_method": false}, "notes_on_the_results": {"notes": ["They are fitted to E = −Σ J e·e over pairs of unit vectors, so a positive J favours parallel spins. There are 5 couplings, out to 7.3 Å, which take in those of longer bonds. Of the couplings, 3 are too small to tell from none, and taken as none. The fit misses the energies by 0.11 meV per spin, where those energies span 3.4 meV per spin. So large a misfit could hide weak couplings that matter, so the results are rough.", "All of one atom's couplings add up to: V2 +3.66 meV.", "In the model this order is stable against every small turn, so no spiral, canting or other order lies lower.", "Its layers or chains are hardly coupled, or their couplings cancel, and a lone layer or chain of such spins never quite orders. So the Monte Carlo's figure is only an estimate: the temperature at which the order spreads across the finite sample that was simulated, or across one of its layers. Whether and where the real crystal orders would depend on its anisotropy and on quantum fluctuations, which are left out.", "The magnons are from linear spin-wave theory without anisotropy, and some spins twist almost freely, at least in one direction, so no stiffness is given for the long waves.", "The remaining notes are on the crystal's structure and ground state.", "The magnetic order is undecided, since the lowest states are too close to rank with confidence."]}, "run_times": {"this_property": ["r²SCAN+U single point, 16 runs (spin-polarised): from 35 s (18 atoms, 84 k-points) to 3.1 min (36 atoms, 48 k-points) on 16 vCPUs, summing to 21 min.", "UppASD, classical Heisenberg Monte Carlo temperature scan with the model's ground state and spin waves (1 spin and 3 couplings per cell, supercells of some thousands of spins): 14 s on 16 vCPUs (Intel Xeon).", "Together these used 5.7 vCPU-hours."]}}